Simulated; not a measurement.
{"title": "Diffusion of Ge through MoSi₂, by Si vacancies", "series": ["Ge in silicides, on a non-metal's site", "Guests in MoSi₂, on the Si site"], "method": "Plane-wave PAW DFT in our DFT code, in a neutral periodic cell of the ideal crystal, of fixed size, at 0 K, with no zero-point energy or spin–orbit coupling. The learned potential PET-OMat-S 1.0 proposed starting structures, and gives none of the values. r²SCAN relaxed them with quicker settings: a 2×2×2 k-mesh, a smearing of 0.2 eV, coarser grids, larger cores for a host's late metals, and plane waves that fade out around 390 eV. r²SCAN's energies are single points at those structures, on a 5×5×5 mesh (interpolated from a coarser one) with that cutoff at 450 eV and a search for lower electronic and magnetic states, and are extrapolated from a smearing of 0.1 eV to none. PBEsol, RPBE and optB86b-vdW gave single points on the coarse mesh, with spin only where r²SCAN has moments and with those structures stretched to each one's own lattice, and take r²SCAN's correction for the mesh.", "search": "The potential found 14 forms and tried 42 paths between them. r²SCAN then made 10 relaxations, screened the saddles that could matter by single points, and made 3 climbing-image elastic bands, from bent starts. No saddle's vibrations were calculated. The search allows one vacancy, within 4.7 Å of the guest, and at most one host atom on a wrong site, so it leaves out clusters of vacancies. This is diffusion through the perfect lattice, while in a real film grain boundaries are often much faster.", "definitions": "The migration barrier is the highest saddle of the lowest path found on which the guest can travel without end, over the defect's lowest form. The pair has to travel as a whole, so the vacancy must also get round the guest, or leave it and come back. A binding energy is positive where the two attract. The activation energies are the highest saddle over the lone guest on its site, with and without the cost of making the vacancy, and hold at low temperature while few guests are paired. But where a vacancy costs less than the binding energy, most guests on these sites are paired in equilibrium, so the one with equilibrium vacancies counts from the pair, and equals the migration barrier. Clusters aren't allowed for. A guest that prefers another sort of site has to pay that difference too. A removed host atom goes to a reservoir at either of two limits. Each is where the host meets that pure element (body-centred cubic Mo; diamond-cubic Si) or, if that comes first, where the other element's vacancies cost nothing. Each method has its own limits, which are named as in r²SCAN. These are outer bounds, which ignore antisites, the host's other compounds and any that the guest would form. A relaxation volume is by how much the defect would swell the crystal at a fixed shape (which the bulk modulus also assumes), and directions are on the conventional cell's three axes.", "known_errors": "Against measurements, the main method's activation energies with equilibrium vacancies, taken at a pure element's chemical potential or midway between the two and not at these records' narrower limits, were 51% off on average (2.25 eV, and at worst 101% too high, for Mo in MoSi₂) for 10 cases in TiC, ZrC, NbC, NiAl, MoSi₂, TiSi₂, CoSi₂ and TiN, and 9 were too high. That misses our mark for the values. The other functionals erred alike. The cell's size and the search's limits explain a part. The rest, which wasn't tested, is probably that real samples are off stoichiometry, and diffuse by clusters of defects or along boundaries. So diffusion in a real film may be many decades faster. The barrier wasn't checked apart from the other terms. In tests, a final mesh 1.6 times as dense moved 9 barriers by 0.01 eV on average (0.4% of their size, and 0.03 eV at most), and 21 vacancies' formation energies by 0.03 eV on average (1.4% of their size, and 0.13 eV at most). Cells of twice the size moved 14 barriers by 0.09 eV on average (3.0% of their size, and 0.39 eV at most), and 12 vacancies' formation energies by 0.07 eV on average (2.3% of their size, and 0.29 eV at most). VASP in our DFT code's place moved 7 barriers by 0.01 eV on average (0.3% of their size, and 0.02 eV at most), and 4 vacancies' formation energies by 0.01 eV on average (0.3% of their size, and 0.02 eV at most). The search can miss a lower path or form. Of 53 routes that a test searched again, twice as hard and with other potentials, 4 ended with a saddle or a resting form over 0.1 eV lower, and 2 with one that much higher, by up to 23% of the barrier. Binding energies are less sure in proportion. The denser mesh moved 7 of them by 0.03 eV on average (9% of their size, and 0.06 eV at most), and the larger cells moved 10 by 0.04 eV (10%, and 0.14 eV at most).", "host": {"name": "MoSi₂", "structure": "tetragonal MoSi₂ type", "space_group": "I4/mmm (139)", "r²SCAN lattice constants, Å": [3.202, 3.202, 7.819], "r²SCAN bulk modulus, GPa": 219, "supercell": "192 sites, at least 15.01 Å from their images", "formation energy, eV per atom": {"r²SCAN": -0.47, "PBEsol": -0.6, "RPBE": -0.46, "optB86b-vdW": -0.46}, "r²SCAN mean Bader charges, e": {"Mo": 0.15, "Si": -0.08}, "r²SCAN chemical potentials, in eV from the pure elements'": {"Mo-rich": {"Si": -0.71}, "Si-rich": {"Mo": -1.41}}}, "values": {"migration barrier, eV": {"r²SCAN": 0.72, "PBEsol": 0.72, "RPBE": 0.66, "optB86b-vdW": 0.65}, "binding energy of the lowest pair, eV": {"r²SCAN": 0.22, "PBEsol": 0.19, "RPBE": 0.2, "optB86b-vdW": 0.2}, "activation energy at a fixed concentration of vacancies, eV": {"r²SCAN": 0.5, "PBEsol": 0.53, "RPBE": 0.46, "optB86b-vdW": 0.46}, "r²SCAN binding energy of a pair 4.52 Å apart, partly with the quicker settings, eV": 0.0, "the path's highest hop that moves the guest": {"in which": "the guest moves 2.21 Å", "its top over the lowest pair, eV": {"r²SCAN": 0.48, "PBEsol": 0.47, "RPBE": 0.4, "optB86b-vdW": 0.42}}, "directions": "That barrier is for travel within the (0 0 1) plane or any equivalent. A vacancy that goes further than 4.7 Å from the guest wasn't tried, and might open more directions at that barrier.", "migration barrier in all three dimensions (an upper bound), eV": {"r²SCAN": 1.52, "PBEsol": 1.39, "RPBE": 1.33, "optB86b-vdW": 1.23}, "agreement": "r²SCAN, PBEsol, RPBE and optB86b-vdW put the migration barrier from 0.65 to 0.72 eV, a spread of 10% of r²SCAN's value."}, "rates": {"about": "Each is log₁₀ of a rate in s⁻¹, as ν exp(−E/kT) with that functional's energy. ν is 4.6 THz, the frequency in a sine-shaped well of the limiting hop's r²SCAN height, length and mass. That leaves out the entropy and the number of equivalent hops, which can add two or more decades, and an error of 0.1 eV is 0.75 decades at 400 °C.", "one pair's passages over the highest saddle": {"100 °C": {"r²SCAN": 2.9, "PBEsol": 2.9, "RPBE": 3.7, "optB86b-vdW": 3.9}, "400 °C": {"r²SCAN": 7.3, "PBEsol": 7.3, "RPBE": 7.7, "optB86b-vdW": 7.8}, "800 °C": {"r²SCAN": 9.3, "PBEsol": 9.3, "RPBE": 9.6, "optB86b-vdW": 9.6}}}, "the lowest form, in r²SCAN": {"form": "The guest is on a site of Si, 0.15 Å from its centre. Empty site: Si (2.4 Å from the guest).", "guest's nearest atoms' distances, Å": {"Mo": [2.6, 2.6, 2.6, 2.6, 2.77], "Si": [2.71, 2.71, 2.71, 2.71, 3.2, 3.2, 3.2, 3.2]}, "guest's Bader charge, e": -0.24, "guest's Bader volume, Å³": 15.5, "guest's moment, μB": 0.0, "relaxation volume, Å³": -0.3, "atoms around the guest (x y z from it, Å)": "Mo 1.66 1.66 -1.11; Mo 1.66 -1.66 -1.11; Mo -1.66 1.66 -1.11; Mo -1.66 -1.66 -1.11; Si -1.61 1.60 1.48; Si 1.60 1.60 1.48; Si -1.60 -1.60 1.48; Si 1.60 -1.61 1.48; Mo 0.00 0.00 2.77; Si 0.00 3.19 0.15; Si 3.19 0.00 0.15; Si -3.19 0.00 0.15; Si 0.00 -3.19 0.15"}, "the highest saddle, in r²SCAN": {"on a hop in which": "an atom of Si moves 2.36 Å", "that atom's nearest atoms' distances, Å": {"Mo": [2.36, 2.39, 2.96], "Si": [2.43, 2.46, 2.8], "Ge": [2.74]}, "guest's nearest atoms' distances, Å": {"Si": [2.61, 2.61, 2.64, 2.7, 2.74, 3.12, 3.24, 3.25], "Mo": [2.62, 2.64, 2.65, 2.66, 2.71]}, "guest's Bader charge, e": -0.21, "guest's Bader volume, Å³": 14.4, "guest's moment, μB": 0.0, "relaxation volume, Å³": 1.7, "atoms around the guest (x y z from it, Å)": "Si -1.60 1.61 1.29; Si 1.62 -1.57 1.31; Mo -1.51 -1.60 -1.42; Si 0.06 0.05 -2.64; Mo 0.10 0.08 2.64; Mo -1.50 1.69 -1.37; Mo 1.69 -1.56 -1.34; Si 1.68 1.66 1.30; Mo 1.69 1.65 -1.33; Si -2.46 -0.99 0.68; Si 0.03 -3.12 -0.02; Si 0.06 3.24 -0.04; Si 3.25 0.04 -0.03"}, "path": {"about": "Energies here are r²SCAN's with the quicker settings, over form A, which is the lowest with the final ones. These hops can be repeated without end, and each round advances the guest by 1.6 Å along [1 0 0] on average.", "forms": {"A": {"energy, eV": 0.0, "form": "The guest is on a site of Si, 0.15 Å from its centre. Empty site: Si (2.4 Å from the guest)."}, "B": {"energy, eV": 0.06, "form": "The guest is on a site of Si, 0.21 Å from its centre. Empty site: Si (2.4 Å from the guest)."}, "C": {"energy, eV": 0.22, "form": "The guest is on a site of Si, 0.07 Å from its centre. Empty site: Si (3.1 Å from the guest)."}}, "hops": [{"from": "B", "to": "C", "in which": "an atom of Si moves 2.36 Å", "top, eV": 0.73}, {"from": "C", "to": "B", "in which": "an atom of Si moves 2.36 Å", "top, eV": 0.73}, {"from": "B", "to": "B", "in which": "the guest moves 2.21 Å", "top, eV": 0.49}]}, "run_times": ["r²SCAN relaxation of the perfect supercell, in our DFT code (192 atoms): 129 s on 16 vCPUs (AMD EPYC).", "r²SCAN single points at the full cutoff, on the fine mesh with a search for lower electronic states, and on the coarse mesh, in our DFT code, 8 runs (191 to 192 atoms): 623 to 2,625 s each on 32 vCPUs (AMD EPYC, AMD EPYC 9755, Intel Xeon).", "single points in PBEsol, RPBE, optB86b-vdW, in our DFT code, 4 runs (191 to 192 atoms): 216 to 1,208 s each on 8 vCPUs (AMD EPYC, Intel Xeon).", "relaxations of a reference crystal or molecule in each functional, in our DFT code, 8 runs (1 to 8 atoms): 5 to 59 s each on 8 vCPUs (AMD EPYC).", "a search for forms and paths with the learned potential PET-OMat-S 1.0, which only proposes structures (191 atoms): 331 s on 8 vCPUs (Intel Xeon).", "a stretch of the search for the lowest path, which is many r²SCAN relaxations and elastic bands, in our DFT code, 2 runs (191 atoms): 370 to 2,956 s each on 16 vCPUs (AMD EPYC, AMD EPYC 9755).", "a search for single sites' forms with the learned potential PET-OMat-S 1.0, which only proposes structures, 2 runs (191 to 192 atoms): 49 to 585 s each on 4 vCPUs (AMD EPYC).", "r²SCAN relaxations of one site, in our DFT code, 2 runs (191 to 192 atoms): 144 to 175 s each on 8 vCPUs (AMD EPYC)."]}